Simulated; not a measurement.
{"formula": "NaCaHCl2", "space_group": "P4/nmm", "property": "effective masses", "method": {"name": "r²SCAN without spin–orbit coupling or phonons, as the bare bands' conductivity masses, averaged over each edge's carriers at 300 K", "program": "The DFT code and BoltzTraP2 26.3.1", "known_error": "We have no test on bands as narrow as its holes', whose masses depend strongly on the functional, and whose real carriers often hop as small polarons, while in our tests the electrons' masses of 12 semiconductors were 8% off HSE06's."}, "notes": ["A carrier's mass is the harmonic mean over directions.", "The distance to the next band is the least at one k-point, among the states within 0.1 eV of the edge.", "Values are capped at 50 mₑ. A heavier mass is only rough, and the interpolation's noise can make it far too light.", "The remaining notes are on the crystal's structure and ground state.", "The gap in r²SCAN is typically 20 to 30% too narrow, by our tests."], "structure": {"origin_choice": 2, "cell": {"a": 3.835, "c": 12.981}, "sites": [["Na", "2c", 0.25, 0.25, 0.398], ["Ca", "2c", 0.25, 0.25, 0.8989], ["H", "2a", 0.75, 0.25, 0], ["Cl", "2c", 0.25, 0.25, 0.1832], ["Cl", "2c", 0.25, 0.25, 0.6145]], "relaxed_in": "r²SCAN", "starting_structure": "a calculated one from the Alexandria database"}, "values": {"electron_mass_mₑ": 0.94, "electron_masses_by_direction_mₑ": {"in the ab plane": 0.63, "along c": "over 50"}, "electron_density_of_states_mass_mₑ": 1.6, "effective_density_of_conduction_states_at_300_K_per_cm3": 5.1e+19, "conduction_bottom_at": "Z", "distance_to_the_next_conduction_band_eV": 0.8, "hole_mass_mₑ": 6.4, "hole_masses_by_direction_mₑ": {"in the ab plane": 4.3, "along c": "over 50"}, "hole_density_of_states_mass_mₑ": 7.2, "effective_density_of_valence_states_at_300_K_per_cm3": 4.8e+20, "valence_top_at": "Γ", "distance_to_the_next_valence_band_eV": 0.44}, "ground_state": {"method": "r²SCAN", "program": "dft", "energy_above_hull_meV_per_atom": 20, "magnetic_order": "none"}, "notes_on_the_results": {"notes": ["Electrons, whose edge lies at Z: 0.63 mₑ in the ab plane and 20000 along c, with a harmonic mean of 0.94. Their density-of-states mass, with all bands and valleys, is 1.60 mₑ. At the edge's own wavevector, the next band lies 0.85 eV higher. Among the states within 0.1 eV of the edge, that vertical distance falls to about 0.80 eV.", "The valence band comes within 0.02 eV of its top at Z too.", "Holes, whose edge lies at Γ: 4.29 mₑ in the ab plane and 1900 along c, with a harmonic mean of 6.43. Their band comes within 0.02 eV of that edge at Z, where the gap counts as direct. Their density-of-states mass, with all bands and valleys, is 7.16 mₑ. At the edge's own wavevector, the next band lies 0.70 eV lower. Among the states within 0.1 eV of the edge, that vertical distance falls to about 0.44 eV."]}, "run_times": {"this_property": ["r²SCAN single point with band energies, 4 runs (10 atoms, 50 k-points): from 6 s (bands at 1 k-point) to 12 s (bands at 78 k-points) on 4 vCPUs (Intel Xeon), summing to 39 s.", "r²SCAN single point with band energies, 2 runs (10 atoms, 50 k-points, bands at 320 k-points): 9 to 14 s each on 16 vCPUs (Intel Xeon).", "BoltzTraP2, band interpolation and Boltzmann transport (10 atoms, 3 bands, 172 irreducible k-points): 5 s on 4 vCPUs (Intel Xeon).", "Together these used 9.1 vCPU-minutes."]}}